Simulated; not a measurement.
{"formula": "Fe2P2O7", "space_group": "P-1", "property": "band gap and magnetic moments under pressure", "method": {"name": "r²SCAN+U (U = 2.5 eV on Fe), from cells of slightly less and more volume with the shape and atoms relaxed, at 0 K", "program": "dft", "known_error": "In our tests of r²SCAN on nine mostly stiff crystals without moments, the gap's dE/d ln V was on average 1.0 eV from the measured one and its dE/dP 7 meV per GPa, though a soft crystal's error per GPa can be many times that, and those tests say nothing of a magnet's slopes."}, "notes": ["The remaining notes are on the crystal's structure and ground state.", "In our tests on oxides, the gap in r²SCAN with a U missed measured ones by 0.5 eV on average, and was about as often too wide as too narrow.", "r²SCAN+U can choose the wrong magnetic order, or give one to a crystal that really has none."], "caution": "Some of these results are doubtful; see the notes after them.", "values": {"gap_slope_with_pressure_meV_per_GPa": null, "gap_slope_with_log_volume_eV": null, "least_direct_gap_slope_with_log_volume_eV": null, "log_moment_slope_with_log_volume": 0.04, "hydrostatic_bulk_modulus_GPa": 93.9}, "structure": {"cell": {"a": 4.503, "b": 5.253, "c": 5.525, "alpha": 103.7, "beta": 97.93, "gamma": 99.09}, "sites": [["Fe", "2i", 0.4826, 0.318, 0.6991], ["P", "2i", 0.0914, 0.784, 0.7868], ["O", "1a", 0, 0, 0], ["O", "2i", 0.2126, 0.3812, 0.3698], ["O", "2i", 0.2757, 0.9351, 0.6355], ["O", "2i", 0.2786, 0.6223, 0.9195]], "relaxed_in": "r²SCAN+U (U = 2.5 eV on Fe)", "starting_structure": "a measured one from the Crystallography Open Database"}, "ground_state": {"method": "r²SCAN+U", "program": "dft", "energy_above_hull_meV_per_atom": 0, "band_gap_eV": 3.49, "magnetic_order": "antiferromagnetic"}, "notes_on_the_results": {"notes": ["With 2% less and more volume (steps of 0.02 in ln V), and the shape and atoms relaxed, in the same magnetic order, the pressure changes by +2.20 and −1.56 GPa, which is a bulk modulus of 93.9 GPa. Each 1% of volume changes a by 0.41%, b by −0.03% and c by 0.71%, and the angles too.", "The r²SCAN+U gap changes by −52 meV when squeezed and by +8 meV when stretched. Those make no single slope. The squeezed side alone gives a dE/d ln V of 2.59 eV and the stretched side 0.41, and neither counts as a result.", "The least direct gap changes by −46 meV when squeezed and by +9 meV when stretched. Those make no single slope. The squeezed side alone gives a dE/d ln V of 2.29 eV and the stretched side 0.45, and neither counts as a result.", "The integral of the spin density's size, which is 0.72 μB per atom, changes by −0.07% when squeezed and by +0.09% when stretched, so d ln m/d ln V is 0.04."]}, "run_times": {"this_property": ["r²SCAN+U relaxation in a fixed cell, 11 runs (22 atoms, 180 k-points, spin-polarised): from 48 s (3 steps) to 1.9 min (4 steps) on 16 vCPUs, summing to 13 min.", "r²SCAN+U single point with band energies, 3 runs (22 atoms, 180 k-points, spin-polarised): from 33 s (bands at 85 k-points) to 36 s (bands at 97 k-points) on 16 vCPUs (AMD EPYC), summing to 1.7 min.", "Together these used 4.0 vCPU-hours."]}}